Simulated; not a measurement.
{"formula": "Cs2CuCdBr6", "space_group": "I4/mmm", "property": "band gap", "method": {"name": "HSE06, without phonons or spin–orbit coupling", "program": "dft", "known_error": "In our tests on 44 magnetic insulators of 3d metals, HSE06 missed the measured gap, mostly an edge of absorption, by 0.7 eV on average, and was usually too wide."}, "notes": ["Whether the gap is direct is judged in the zone of the magnetic cell, which is twice as large as the crystal's primitive cell and folds its bands.", "The remaining notes are on the crystal's structure and ground state.", "r²SCAN+rVV10 can choose the wrong magnetic order, or give one to a crystal that really has none."], "structure": {"cell": {"a": 7.518, "c": 11.116}, "sites": [["Cs", "4d", 0, 0.5, 0.25], ["Cu", "2a", 0, 0, 0], ["Cd", "2b", 0, 0, 0.5], ["Br", "4e", 0, 0, 0.2673], ["Br", "8h", 0.2303, 0.2303, 0]], "relaxed_in": "r²SCAN+rVV10", "starting_structure": "a calculated one from the Alexandria database"}, "values": {"band_gap_eV": 1.61, "gap_type": "indirect", "least_direct_gap_eV": 1.81, "sizes_of_the_largest_moments_within_atomic_spheres_μB": {"Cu": 0.55}}, "ground_state": {"method": "r²SCAN+rVV10", "program": "dft", "energy_above_hull_meV_per_atom": 27, "band_gap_eV": 0.47, "magnetic_order": "antiferromagnetic"}, "run_times": {"this_property": ["HSE06 single point with band energies (20 atoms, 16 k-points, bands at 7 k-points, spin-polarised): 47 s on 32 vCPUs (Intel Xeon)."]}}